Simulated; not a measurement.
{"formula": "C5H9N2O8Tm", "space_group": "C222_1", "property": "band gap under pressure", "method": {"name": "r²SCAN+rVV10, from cells of slightly less and more volume with the shape and atoms relaxed, at 0 K", "program": "our DFT code", "known_error": "In our tests of r²SCAN on nine mostly stiff crystals without moments, the gap's dE/d ln V was on average 1.0 eV from the measured one and its dE/dP 7 meV per GPa, though a soft crystal's error per GPa can be many times that; none of those tests used our PAW files with 4f in the core."}, "notes": ["With 4f held in the core, the band edges are those of the other electrons, and the real crystal may have a 4f level between them.", "The remaining notes are on the crystal's structure and ground state.", "Tm is calculated as trivalent, with its 4f electrons held in the core, so their moment and levels are left out. Its PAW file is pslibrary's, regenerated with an added f projector that was set by agreement with VASP.", "Tm's empty 4f level may really lie below the conduction band, and narrow the gap.", "The gap in r²SCAN+rVV10 is usually too narrow, unless a real 4f level lies inside it."], "caution": "Some of these results are doubtful; see the notes after them.", "values": {"gap_slope_with_pressure_meV_per_GPa": -27.7, "gap_slope_with_log_volume_eV": 1.29, "least_direct_gap_slope_with_log_volume_eV": 0.84, "hydrostatic_bulk_modulus_GPa": 46.4}, "structure": {"cell": {"a": 6.564, "b": 18.171, "c": 8.292}, "sites": [["N", "8c", 0.1417, 0.0603, 0.3337], ["H", "4a", 0.2525, 0, 0], ["H", "4b", 0, 0.1536, 0.25], ["H", "4b", 0, 0.8111, 0.25], ["H", "8c", 0.1605, 0.0046, 0.3275], ["H", "8c", 0.207, 0.2088, 0.0573], ["H", "8c", 0.2395, 0.0915, 0.4005], ["Tm", "4b", 0, 0.3568, 0.25], ["C", "4a", 0.4206, 0, 0], ["C", "4b", 0, 0.0937, 0.25], ["C", "4b", 0, 0.8717, 0.25], ["C", "8c", 0.2335, 0.2555, 0.9746], ["O", "8c", 0.0121, 0.4491, 0.0715], ["O", "8c", 0.1669, 0.0961, 0.7725], ["O", "8c", 0.173, 0.3178, 0.0186], ["O", "8c", 0.1771, 0.257, 0.3436]], "relaxed_in": "r²SCAN+rVV10", "starting_structure": "a measured one from the Crystallography Open Database"}, "ground_state": {"method": "r²SCAN+rVV10", "program": "our DFT code", "energy_above_hull_meV_per_atom": 122, "band_gap_eV": 5.04, "magnetic_order_without_4f_moments": "none"}, "notes_on_the_results": {"notes": ["With 2% less and more volume (steps of 0.02 in ln V), and the shape and atoms relaxed, the pressure changes by +0.95 and −0.90 GPa, which is a bulk modulus of 46.4 GPa. Each 1% of volume changes a by 0.28%, b by −0.03% and c by 0.74%.", "The r²SCAN+rVV10 gap changes by −26 meV when squeezed and by +25 meV when stretched, so dE/d ln V is 1.29 eV and dE/dP is −27.7 meV per GPa.", "The least direct gap changes by −19 meV when squeezed and by +14 meV when stretched, so its dE/d ln V is 0.84 eV and its dE/dP is −18.0 meV per GPa.", "A slope of under 1 eV in the volume is within the method's error, so even its sign is unsure."]}, "run_times": {"this_property": ["Our DFT code, r²SCAN+rVV10 relaxation in a fixed cell, 8 runs (50 atoms, 72 k-points): from 30 s (1 step) to 81 s (6 steps) on 16 vCPUs (AMD EPYC), summing to 8.0 min.", "Our DFT code, r²SCAN+rVV10 single point with band energies, 3 runs (50 atoms, 24 k-points): from 16 s (bands at 20 k-points) to 21 s (bands at 19 k-points) on 16 vCPUs (AMD EPYC), summing to 54 s.", "Together these used 2.4 vCPU-hours."]}}